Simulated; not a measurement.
{"formula": "NaNpPd2P2", "space_group": "P-3m1", "property": "Mössbauer parameters", "of": {"nucleus": "237Np"}, "method": {"name": "r²SCAN", "program": "dft", "known_error": "In our tests its isomer shifts missed 6 measured ones by 6 mm/s on average, of a range of 92."}, "notes": ["The parameters are for atoms at rest. They are calculated with harder PAW data than usual. Velocities are for the γ ray of 59.54 keV.", "The isomer shift is against NpAl₂, from the density at the nucleus by a straight line that is fitted to the measured shifts of 6 sites. So few sites, of which only one is in a metal, make the known error itself unsure. The one of Np(VI) was missed by 16 mm/s when it was left out of the fit. We haven't compared this nucleus's calculated couplings with measured ones.", "Spin–orbit coupling is left out, which can move the gradients at and beside Np. In our tests it moved some heavy elements' by next to nothing, and Bi's in Bi₂Se₃ by over half.", "A range runs over a site's atoms, which the magnetic state makes differ.", "The remaining notes are on the crystal's structure and ground state.", "A partly filled 5f shell has several states in r²SCAN, and a calculation can end in one that is up to 0.1 eV per atom above the lowest, with another gap and another ranking of the magnetic orders. In our tests, r²SCAN's volumes for metals with moments on uranium, plutonium or americium ran from 6% too small to 15% too large.", "The ground state's moments on neptunium are the spins alone, without the orbital moments that spin–orbit coupling brings. The real moments on neptunium, and their order, may be quite different, and in many such metals they vanish.", "DFT can miss strong correlation in the 5f bands of neptunium, so the real states at the Fermi level may be quite different.", "r²SCAN can give a metal moments that are too large, or that the real one lacks, and can choose the wrong order."], "caution": "Some of these results are doubtful; see the notes after them.", "values": {"sites": {"Np": {"isomer_shift_mm_per_s": {"from": 10, "to": 17}, "quadrupole_coupling_mm_per_s": null}}}, "structure": {"cell": {"a": 4.06, "c": 8.227}, "sites": [["Na", "1a", 0, 0, 0], ["Np", "1b", 0, 0, 0.5], ["Pd", "2d", "1/3", "2/3", 0.2399], ["P", "2d", "1/3", "2/3", 0.7207]], "relaxed_in": "r²SCAN", "starting_structure": "a calculated one from the Alexandria database"}, "ground_state": {"method": "r²SCAN", "program": "dft", "energy_above_hull_meV_per_atom": 0, "magnetic_order": "antiferromagnetic", "kind_of_order_is_decided_in_this_method": false}, "notes_on_the_results": {"notes": ["At Np the quadrupole coupling comes out as 3.57 mm/s in size. That isn't given as a value, since a coarser mesh of k-points changes it by 2.68 mm/s.", "No quadrupole coupling is given as a value, since the f shell may be partly filled, and this calculation can't be relied on for which of its orbitals are filled.", "No hyperfine field is given, since at Np it usually comes mostly from the 5f electrons' orbital moment, which needs spin–orbit coupling.", "The remaining notes are on the crystal's structure and ground state.", "The magnetic order is undecided, since the lowest states are too close to rank with confidence."]}, "run_times": {"this_property": ["r²SCAN single point with electric field gradients, 2 runs (12 atoms, spin-polarised, 800 eV cutoff): 2.2 min (441 k-points) and 5.7 min (972 k-points) on 16 vCPUs (Intel Xeon)."]}}